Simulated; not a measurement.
{"formula": "K4La3PaS8", "space_group": "R-3m", "property": "band gap", "method": {"name": "HSE06, without phonons or spin–orbit coupling", "program": "dft", "known_error": "In our tests HSE06 left no gap in two magnets that are measured to have one of about 1 eV or more."}, "notes": ["The calculation keeps the crystal's symmetry, so it could miss a gap that needs orbitals or charges to order, or atoms to pair.", "The remaining notes are on the crystal's structure and ground state.", "Few compounds of Pa have been made, so a missing competing phase is likelier than usual.", "A partly filled 5f shell has several states in r²SCAN, and a calculation can end in one that is up to 0.1 eV per atom above the lowest, with another gap and another ranking of the magnetic orders.", "r²SCAN+rVV10 can give a metal moments that are too large, or that the real one lacks, and can choose the wrong order."], "caution": "The crystal's structure or ground state is in some doubt; see the notes after the results.", "values": {"band_gap_eV": 0.0}, "structure": {"cell": {"a": 8.435, "c": 21.819}, "sites": [["K", "3a", 0, 0, 0], ["K", "9e", 0.5, 0, 0], ["La", "9d", 0.5, 0, 0.5], ["Pa", "3b", 0, 0, 0.5], ["S", "6c", 0, 0, 0.2387], ["S", "18h", 0.1605, 0.8395, 0.5703]], "relaxed_in": "r²SCAN+rVV10", "starting_structure": "a calculated one from the Alexandria database"}, "ground_state": {"method": "r²SCAN+rVV10", "program": "dft", "energy_above_hull_meV_per_atom": 31, "band_gap_eV": 0.0, "band_gap_with_spin_orbit_eV": 0.0, "magnetic_order": "antiferromagnetic"}, "notes_on_the_results": {"notes": ["The remaining notes are on the crystal's structure and ground state.", "The ground state's moments on protactinium are the spins alone, without the orbital moments that spin–orbit coupling brings. The real moments on protactinium, and their order, may be quite different, or they may vanish.", "The ground state's Fermi level lies about 0.6 eV above a gap of about 2.5 eV, with 4 electrons between them for every 32 atoms. r²SCAN puts the filled 5f levels of protactinium too high and the empty ones too low, which can close a gap."]}, "run_times": {"this_property": ["HSE06 single point with band energies, 2 runs (32 atoms, 25 k-points, bands at 5 k-points, spin-polarised): 13 min each on 32 vCPUs (Intel Xeon).", "PBEsol+U single point, 3 runs (32 atoms, 4 k-points, spin-polarised): 16 to 42 s each on 4 vCPUs (Intel Xeon), summing to 84 s.", "PBEsol+U search for the lowest filling of the orbitals (32 atoms, 4 k-points, spin-polarised, light settings): 11 min on 4 vCPUs (Intel Xeon).", "Together these used 15 vCPU-hours."]}}